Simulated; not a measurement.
{"formula": "K2TcI2Cl4", "space_group": "C2/m", "property": "electric field gradients and quadrupole couplings", "method": {"name": "r²SCAN+rVV10", "program": "dft", "known_error": "In our tests on 74 crystals, none a known magnet or with a U, 83 quadrupole couplings lay typically 10% from the measured ones, but small ones can be far off, and in four salts with nearly degenerate d orbitals Fe's Mössbauer splittings were mostly 1.6 to 3 times too large."}, "notes": ["The gradients are for atoms at rest. Vzz is the tensor's principal value of largest size. A coupling is the size of eQVzz/h, for the isotope's tabulated quadrupole moment Q (Stone, IAEA, INDC(NDS)-0833, 2021).", "Spin–orbit coupling is left out, which can move the gradients at and beside I. In our tests it moved some heavy elements' by next to nothing, and Bi's in Bi₂Se₃ by over half.", "The gradients are those of the magnetic state, whose order, uneven filling of the orbitals or slight distortion can give a site a gradient or an asymmetry that the structure's symmetry forbids. Where it makes a site's atoms differ, the largest is given. An NQR line leaves out the hyperfine field of that order, which would split it.", "The remaining notes are on the crystal's structure and ground state.", "Without a U, the gap in r²SCAN+rVV10 of a compound with moments on an open d shell can be several times too narrow.", "With spin–orbit coupling a gap in r²SCAN+rVV10 is usually too narrow, so it needn't be nearer the real one than the gap without.", "r²SCAN+rVV10 can choose the wrong magnetic order, or give one to a crystal that really has none."], "caution": "Some of these results are doubtful; see the notes after them.", "structure": {"cell": {"a": 12.446, "b": 7.162, "c": 7.478, "beta": 124.71}, "sites": [["K", "4i", 0.2526, 0, 0.7955], ["Tc", "2a", 0, 0, 0], ["I", "4i", 0.2609, 0, 0.3308], ["Cl", "8j", 0.0369, 0.233, 0.8164]], "relaxed_in": "r²SCAN+rVV10", "starting_structure": "a calculated one from the Alexandria database"}, "values": {"sites": {"K": {"Vzz_1e21_V_per_m2": -0.29, "asymmetry": 0.99, "isotope": "39K", "quadrupole_coupling_size_MHz": 0.416, "highest_NQR_line_MHz": 0.24}, "Tc": {"Vzz_1e21_V_per_m2": 3.74, "asymmetry": 0.02, "isotope": "99Tc", "quadrupole_coupling_size_MHz": 11.7, "highest_NQR_line_MHz": 1.94}, "I": {"Vzz_1e21_V_per_m2": 47.9, "asymmetry": 0.01, "isotope": "127I", "quadrupole_coupling_size_MHz": 796, "highest_NQR_line_MHz": 239}, "Cl": {"Vzz_1e21_V_per_m2": 14.0, "asymmetry": 0.02, "Vzz_axis": "towards a neighbouring Tc", "isotope": "35Cl", "quadrupole_coupling_size_MHz": 27.7, "highest_NQR_line_MHz": 13.8}}}, "ground_state": {"method": "r²SCAN+rVV10", "program": "dft", "energy_above_hull_meV_per_atom": 18, "magnetic_order": "antiferromagnetic"}, "notes_on_the_results": {"notes": ["Among the atoms of Cl, Vzz lies along 2 different directions.", "By Löwdin's projections, Cl's p orbital along the axis of Vzz holds 1.66 electrons, and the two across it 1.92 each on average. These counts move charge from anions to cations, so they compare only between sites with like neighbours, and to about 0.03 electron. In our tests such counts followed large changes of a gradient, but not always those of about 10%.", "Where the asymmetry is near 1, Vzz's sign and axis say little."]}, "run_times": {"this_property": ["r²SCAN+rVV10 single point with electric field gradients (18 atoms, 72 k-points, spin-polarised): 29 s on 16 vCPUs (Intel Xeon).", "r²SCAN+rVV10 single point (18 atoms, 72 k-points, spin-polarised): 37 s on 16 vCPUs (Intel Xeon).", "Together these used 18 vCPU-minutes."]}}